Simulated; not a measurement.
{"material": "amorphous Ge₂₇Sb₇Se₅₆Te₁₀", "family": "infrared chalcogenide glasses", "design": {"base": "Se", "second": "Ge", "second_percent": 27, "third": "Te", "third_percent": 10, "fourth": "Sb", "fourth_percent": 7}, "nominal_atomic_percent": {"Ge": 27.0, "Sb": 7.0, "Se": 56.0, "Te": 10.0}, "method": "One cell of this glass, which learned potentials quenched from the melt and DFT then relaxed. One cell's values scatter about the glass's. The melts were cooled under a load, which was chosen to bring six trial glasses near their measured densities. So fast a quench leaves more disorder than a real glass has, and the composition may really crystallise or unmix. VASP then calculated the cells in r²SCAN+rVV10 at one k-point, without spin. A cell counts as relaxed if no force is over 0.15 eV/Å. A learned potential proposes how the ions follow a strain or a field, and directions in which it slides are pinned. That can leave one cell's modulus a fifth too high. The moduli are Voigt's averages, an upper bound. Neighbours are counted within 0.4 Å of the sum of their covalent radii but not across four-membered rings, and their means are over the atoms. The mean bond length averages each kind of bond's median. The formation energy is from the elements' crystals and molecules, whose runs had their own cutoff and k-meshes, with no correction. The electrons' responses are plain r²SCAN's. The spectrum is of independent electrons on a finer mesh, with the empty bands raised by HSE06's shift. Tauc's line is fitted where α is 100,000 to 400,000 per cm. The index is at 1550 nm, from that spectrum alone. The index leaves out the defects' absorption, below the Tauc gap or under 0.25 eV in r²SCAN. A nearly gapless cell's index can be a fifth from the others'.", "check_against_measurements": {"summary": "Against measurements on chalcogenide films and glasses, this method's mean error, and its root-mean-square error in a change, were: density 3% low and 4% (32 cases, and 1 with no value); Young's modulus 14% low and 20% (32 cases); index 7% high and 11% (18 cases); dielectric constant κ 4% high and 24% (8 cases, and 2 with no value); Tauc gap 22% low and 29% (27 cases). Over amorphous materials of all sorts, they were 1% high and 2% for 50 bond lengths, and 1% high and 13% for 53 coordination numbers. Between like materials the Tauc gap did no better than predicting no change. There were too few cases to judge dielectric constant κ. No formation energy or thermal conductivity was compared.", "properties": {"density": {"bar": "met", "least_change_taken_as_resolved": "10%"}, "Young's modulus": {"bar": "missed, with an error in a change of 20%, against a bar of 13% and 44% for predicting no change", "least_change_taken_as_resolved": "22%"}, "refractive index": {"bar": "missed, with an error in a change of 11%, against a bar of 3.5% and 22% for predicting no change", "least_change_taken_as_resolved": "13%"}, "mean bond length": {"bar": "missed, with an error in a change of 2.7% among films, against a bar of 2% and 22% for predicting no change", "least_change_taken_as_resolved": "4%"}, "mean coordination number": {"bar": "missed, with an error in a change of 13% (15% among films), against a bar of 10% and 69% for predicting no change", "least_change_taken_as_resolved": "17%"}}, "failed": {"Tauc gap, between like materials": "an error in a change of 29%, against a bar of 9% and 24% for predicting no change"}}, "atoms_in_the_cell": {"Ge": 27, "Sb": 8, "Se": 57, "Te": 10}, "density_g_per_cm3": 4.536, "youngs_modulus_gpa": 16.865, "mean_coordination": 2.627, "mean_bond_length_angstrom": 2.466, "formation_energy_ev_per_atom": -0.166, "bulk_modulus_gpa": 12.64, "shear_modulus_gpa": 6.6, "failures": [], "structure_from_the_learned_potential": {"cubic_cell_side_angstrom": 14.755, "positions_angstrom": {"Ge": [[6.229, 4.114, 4.236], [4.331, 9.437, 12.031], [14.572, 5.727, 1.659], [14.677, 7.608, 6.424], [11.034, 13.521, 0.679], [14.695, 11.094, 7.448], [5.897, 7.819, 0.303], [10.704, 0.67, 11.351], [9.196, 3.749, 2.444], [10.249, 11.858, 12.538], [3.904, 11.361, 7.252], [4.979, 0.181, 1.081], [8.105, 7.19, 3.161], [14.755, 12.896, 1.487], [12.684, 3.372, 9.974], [8.405, 14.014, 10.093], [8.64, 0.224, 2.587], [12.895, 6.711, 11.501], [11.939, 5.19, 0.129], [10.137, 5.988, 9.259], [0.297, 4.157, 5.249], [4.479, 8.101, 8.611], [4.765, 2.371, 6.525], [4.01, 2.103, 13.536], [12.146, 14.198, 3.81], [13.419, 1.79, 6.53], [7.253, 6.898, 8.954]], "Sb": [[12.638, 9.317, 4.489], [7.423, 9.563, 6.068], [0.643, 11.684, 11.202], [12.364, 9.604, 14.146], [2.003, 7.022, 13.695], [7.823, 13.392, 6.372], [2.214, 0.497, 7.776], [3.55, 7.17, 2.951]], "Se": [[9.035, 0.2, 0.296], [6.38, 8.505, 12.823], [1.088, 4.261, 3.004], [12.401, 7.149, 5.941], [12.848, 1.346, 2.638], [11.059, 6.356, 12.999], [0.272, 8.912, 8.39], [9.075, 11.262, 7.168], [3.373, 1.934, 1.116], [12.064, 14.663, 6.16], [12.54, 11.063, 6.429], [11.834, 7.578, 9.557], [13.85, 1.616, 8.88], [8.145, 7.155, 0.801], [12.726, 3.888, 5.655], [6.519, 9.151, 9.308], [9.961, 13.128, 3.447], [11.754, 10.25, 11.727], [5.245, 5.874, 8.258], [6.313, 0.142, 3.131], [9.655, 5.544, 3.916], [6.877, 3.655, 1.991], [1.07, 7.738, 1.31], [6.588, 14.108, 8.606], [12.368, 6.347, 2.192], [10.296, 3.484, 0.338], [0.466, 8.841, 4.477], [4.153, 0.083, 6.117], [3.613, 8.951, 6.623], [8.424, 1.154, 11.55], [12.144, 2.399, 12.057], [8.989, 6.803, 7.341], [10.63, 14.297, 9.248], [2.822, 12.207, 9.811], [11.672, 13.766, 12.789], [5.917, 0.629, 13.726], [4.049, 12.766, 0.772], [3.013, 8.209, 10.486], [14.181, 4.451, 14.443], [8.935, 9.265, 3.902], [1.28, 5.665, 6.796], [9.99, 11.215, 0.054], [14.461, 11.205, 14.549], [2.747, 9.51, 13.77], [8.219, 11.975, 11.355], [14.093, 12.643, 9.192], [1.722, 12.101, 6.189], [4.422, 4.139, 12.569], [6.097, 6.552, 4.372], [0.887, 1.755, 5.573], [14.37, 8.271, 12.454], [3.953, 3.564, 4.592], [14.286, 4.965, 10.658], [13.626, 12.368, 3.502], [10.768, 3.772, 8.671], [8.358, 5.98, 10.828], [9.694, 1.939, 3.878]], "Te": [[4.77, 11.938, 11.392], [2.359, 12.585, 2.642], [5.908, 11.751, 5.002], [1.142, 13.853, 13.001], [4.943, 9.439, 2.113], [4.288, 5.706, 0.527], [2.069, 1.443, 11.898], [7.286, 2.887, 6.278], [14.128, 0.475, 0.519], [3.523, 2.778, 8.749]]}}, "structure_relaxed_by_dft": {"cubic_cell_side_angstrom": 14.72, "positions_angstrom": {"Ge": [[6.203, 4.05, 4.131], [4.299, 9.227, 11.971], [14.505, 5.785, 1.774], [0.026, 7.747, 6.447], [11.049, 13.482, 0.696], [14.693, 11.217, 7.535], [5.781, 7.615, 0.304], [10.734, 0.7, 11.334], [9.183, 3.761, 2.372], [10.249, 11.857, 12.503], [4.005, 11.244, 7.351], [4.927, 0.107, 0.978], [7.988, 7.102, 3.137], [14.622, 13.037, 1.555], [12.783, 3.345, 9.896], [8.421, 13.992, 10.049], [8.577, 0.254, 2.517], [12.89, 6.695, 11.466], [11.916, 5.244, 0.114], [10.195, 5.94, 9.169], [1.025, 3.986, 5.621], [4.438, 7.967, 8.553], [4.573, 2.355, 6.376], [4.075, 2.115, 13.444], [12.044, 14.331, 3.937], [13.529, 1.694, 6.538], [7.247, 6.773, 8.869]], "Sb": [[12.59, 9.454, 4.577], [7.314, 9.486, 6.028], [0.705, 11.763, 11.307], [12.315, 9.634, 14.13], [1.849, 6.975, 13.685], [7.685, 13.342, 6.279], [2.129, 0.146, 7.631], [3.22, 7.176, 2.942]], "Se": [[9.067, 0.201, 0.243], [6.279, 8.164, 12.744], [1.187, 4.54, 3.092], [12.476, 7.229, 5.933], [12.991, 1.488, 2.875], [11.022, 6.33, 12.914], [0.283, 9.071, 8.443], [8.992, 11.228, 7.036], [3.276, 1.803, 0.996], [11.657, 0.231, 6.183], [12.552, 11.252, 6.509], [11.868, 7.552, 9.495], [13.901, 1.504, 8.922], [8.06, 7.058, 0.772], [13.243, 3.884, 5.802], [6.485, 9.013, 9.289], [9.944, 13.163, 3.409], [11.772, 10.257, 11.689], [5.228, 5.753, 8.193], [6.257, 0.069, 3.036], [9.623, 5.537, 3.873], [6.882, 3.636, 1.869], [0.971, 7.855, 1.313], [6.586, 14.106, 8.578], [12.264, 6.469, 2.132], [10.359, 3.468, 0.315], [0.455, 9.097, 4.509], [4.218, 0.014, 6.045], [3.687, 8.9, 6.545], [8.451, 1.22, 11.444], [12.22, 2.397, 12.005], [9.004, 6.75, 7.262], [10.69, 14.185, 9.293], [2.874, 12.138, 9.909], [11.679, 13.762, 12.814], [5.95, 0.592, 13.636], [3.965, 12.656, 0.753], [2.934, 8.107, 10.39], [14.166, 4.54, 14.464], [8.765, 9.211, 3.84], [1.491, 6.037, 6.969], [9.955, 11.141, 0.034], [14.338, 11.356, 14.561], [2.718, 9.429, 13.701], [8.203, 11.975, 11.348], [14.157, 12.779, 9.26], [1.854, 12.088, 6.269], [4.682, 4.22, 12.721], [5.996, 6.466, 4.306], [0.694, 0.709, 5.517], [14.354, 8.295, 12.389], [3.933, 3.448, 4.332], [14.327, 4.972, 10.658], [13.559, 12.499, 3.623], [10.868, 3.741, 8.587], [8.38, 5.828, 10.709], [9.576, 1.962, 3.842]], "Te": [[4.81, 11.726, 11.47], [2.29, 12.692, 2.633], [5.702, 11.656, 5.043], [1.031, 14.015, 13.018], [4.882, 9.297, 2.053], [4.071, 5.588, 0.638], [2.177, 1.443, 11.743], [7.121, 2.862, 6.277], [13.884, 0.646, 0.589], [3.062, 2.869, 8.353]]}}, "run_times": ["melt and quench on a learned NEP in LAMMPS, and an anneal on PET-MAD-S 1.6, 6 runs (98 to 102 atoms): 1,030 to 1,077 s each on 4 vCPUs (AMD EPYC).", "r²SCAN+rVV10 relaxation in VASP, 6 runs (98 to 102 atoms): 949 to 1,748 s each on 16 vCPUs (AMD EPYC, Intel Xeon).", "r²SCAN response to a field in VASP, 4 runs (98 to 102 atoms): 1,381 to 2,532 s each on 16 vCPUs (AMD EPYC, Intel Xeon).", "r²SCAN+rVV10 force constants in VASP, 4 runs (98 to 102 atoms): 379 to 595 s each on 16 vCPUs (AMD EPYC, Intel Xeon).", "r²SCAN+rVV10 elastic constants in VASP, 6 runs (98 to 102 atoms): 771 to 1,339 s each on 16 vCPUs (AMD EPYC).", "HSE06 levels in VASP, 4 runs (98 to 102 atoms): 203 to 320 s each on 16 vCPUs (AMD EPYC, Intel Xeon).", "r²SCAN optical spectrum in VASP, 4 runs (98 to 102 atoms): 357 to 1,023 s each on 16 vCPUs (AMD EPYC, Intel Xeon)."]}